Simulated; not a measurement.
{"formula": "HoPtGe2", "space_group": "Immm", "property": "optical response and colour of a metal", "method": {"name": "r²SCAN", "program": "our DFT code", "known_error": "In our tests on 21 metals, its reflectance near 633 nm missed the measured one by 4 percentage points in the median, but by 19 to 28 in copper, TiN and AuAl₂, and in an earlier test by 38 in VN."}, "notes": ["The spectrum is that of independent particles, without local fields or spin–orbit coupling. The free electrons' damping isn't calculated, but taken as 0.1 eV. The transitions between bands are smeared by 0.1 eV, and their lifetimes, which would smooth peaks and dips, are left out.", "A reflectance is a flat surface's at normal incidence, and the colour is that of its mirror reflection in daylight. They and ε are means over polarisations. The film is free-standing and has that mean ε, and the sunlight is AM1.5G. The sphere is far smaller than the wavelength, and a value for a range is a mean over photon energy.", "The 4f electrons of Ho are held in the core, so every transition from or to them is missing.", "The lowest plasmon is taken as the first energy at which ε₁ rises through zero with an ε₂ under 2, or under 5 if that zero is sharp. The strongest peak of energy loss can lie far higher. Over 8 eV ε₁ often grazes zero, so the plasmon can be many eV wide, and another zero could have counted. Its energy hasn't been tested against measurement.", "The remaining notes are on the crystal's structure and ground state.", "Ho is calculated as trivalent, with its 4f electrons held in the core, so their moment and levels are left out. Its PAW file is pslibrary's, regenerated with an added f projector that was set by agreement with VASP.", "The ground state's values with spin–orbit coupling are our DFT code's without it, plus the changes that VASP finds in r²SCAN, since our DFT code can't add it with our PAW files that hold 4f electrons in the core."], "values": {"unscreened_plasma_energy_of_free_electrons_eV": 3.49, "least_unscreened_plasma_energy_over_polarisations_eV": 2.46, "polarisation_of_plasmon_and_onset": "along a", "lowest_plasmon_eV": 16.8, "interband_onset_eV": null, "reflectance_percent": {"450 nm": 47, "550 nm": 47, "633 nm": 50, "650 nm": 50}, "permittivity_at_633_nm": {"ε1": 6.5, "ε2": 20}, "interband_ε2": {"0.5 eV": 32, "0.75 eV": 27, "1 eV": 21, "1.25 eV": 16, "1.5 eV": 18, "2 eV": 20, "3 eV": 15, "5 eV": 10}, "colour_CIELAB": {"L*": 75, "a*": 0, "b*": 1, "C*": 1}, "sunlight_absorbed_by_an_opaque_piece_percent": 49, "daylight_through_a_10_nm_film_percent": 24, "width_of_hyperbolic_range_eV": 0.0, "absorption_of_a_small_sphere_in_water_um2_per_um3": {"400 to 700 nm": 12, "700 to 1350 nm": 6.0}, "mean_interband_ε2_from_800_to_2500_nm": 22}, "structure": {"cell": {"a": 4.294, "b": 8.673, "c": 16.398}, "sites": [["Ho", "4g", 0, 0.2368, 0], ["Ho", "4i", 0, 0, 0.2005], ["Pt", "8l", 0, 0.2478, 0.3522], ["Ge", "4i", 0, 0, 0.4277], ["Ge", "4j", 0.5, 0, 0.0738], ["Ge", "8l", 0, 0.3497, 0.2019]], "relaxed_in": "r²SCAN", "starting_structure": "a measured one from the Crystallography Open Database"}, "ground_state": {"method": "r²SCAN", "program": "our DFT code", "energy_above_hull_meV_per_atom": 10, "magnetic_order_without_4f_moments": "none"}, "notes_on_the_results": {"notes": ["The free electrons' plasma energy is 3.49 eV (4.3 along a, 2.5 along b and 3.5 along c). The plasmon is given for light polarised along a, where the crystal conducts best. That polarisation's ε₁ first rises through zero at 1.25 eV, but with an ε₂ of 11 that is too damped to count as a plasmon. The lowest zero that is sharp, or has little loss, is the plasmon at 16.80 eV.", "Up to 8 eV, the mean ε₂ of the transitions between bands has a local peak of 20 at 1.8 eV. For light polarised along a, the ε₂ of the transitions between bands is already over 1 at 0.3 eV, the lowest energy that is looked at, so no onset is given. A clear window, in which it stays under 1 just above the plasmon, is looked for only where the plasmon lies under 5 eV.", "At 633 nm, by axis, ε is 9.4 + 14i along a, 7.6 + 23i along b and 2.6 + 22i along c. Depending on the polarisation, it reflects 43% along a, 52% along b and 54% along c, a contrast of 11 points.", "Between 0.5 and 5 eV, a small sphere of it in water absorbs with its most prominent peak at 1.24 eV, where its cross-section for each volume is 7.0 μm² per μm³ and ε is −0.16 + 11i for the polarisation that absorbs most. By 5 eV that cross-section has risen further, to 49. The sphere's plasmon needs ε₁ near −3.5 and a small ε₂.", "From 2.61 eV to 3.42 eV, ε₁ is negative for one polarisation and positive for another, and that is the widest of several such stretches. But to count as hyperbolic it has to be larger in size than ε₂ in both, and no such range is 0.05 eV wide. Within that stretch it comes nearest at 3.16 eV, where ε is 5.4 + 16i along a, 4.4 + 15i along b and −0.96 + 14i along c."]}, "run_times": {"this_property": ["Our DFT code, r²SCAN single point with independent-particle optics (16 atoms, 225 k-points, 245 bands, k·p interpolation between the k-points): 75 s on 16 vCPUs (AMD EPYC)."]}}